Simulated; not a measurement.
{"formula": "Cs5Cd2Tl11", "space_group": "Amm2", "property": "orbital make-up of the electronic states", "method": {"name": "r²SCAN, with Löwdin's projections of the states", "program": "our DFT code", "known_error": "In our tests on 61 crystals, our DFT code and VASP agreed within 0.05 eV on a centre and 1 point on a share nine times in ten, but another choice of orbitals often changes a share by 10 to 60% of itself, and typically moves a centre by 0.1 eV, or by 0.3 for an early metal's d and 0.7 for a metal's p."}, "notes": ["Our DFT code projects the states on free atoms' orbitals, made orthogonal by Löwdin's method, and our own script averages over energy, so counts and shares are approximate.", "A shell's centre is the mean energy of the middle 80% of its filled states, over all its element's atoms, and its marks are the means around their 10% and 90% points. Its count includes its share of the bonds, so a formally empty shell has one too.", "In our tests against measurement (in arXiv:1505.05245 and arXiv:2007.11150), r²SCAN put the d states of Zn and Cd 1.6 to 3.2 eV too high.", "Energies are from the Fermi level, and states are counted down to −17 eV. A shell may have gaps between its marks, so its centre is a mean and needn't be a level. Weight in a distant band can pull a mark far out, and the centre too.", "Densities of states are of both spins, and are converged to about 5%, except beside narrow peaks and in dips. Those at the Fermi level are averaged over about 0.1 eV, so beside a steep edge they take in its tail.", "The empty d shell of Cs isn't projected on, though those of Ca, Sr and Ba are. So the other atoms' figures take in part of that weight, and can read up to about a fifth higher than they would beside one of those three.", "The rest of the states lies in shells that aren't named, such as most elements' outer s, or in no orbital, as between the atoms. Most metals' empty p shells aren't projected on, so their neighbours' counts and shares take in part of that weight.", "These states are calculated without spin–orbit coupling, which would split Cs 5p and Tl 6p."], "structure": {"cell": {"a": 5.723, "b": 18.333, "c": 13.432}, "sites": [["Cs", "2a", 0, 0, 0], ["Cs", "4d", 0, 0.1904, 0.2147], ["Cs", "4e", 0.5, 0.1913, 0.925], ["Cd", "4c", 0.2501, 0, 0.5698], ["Tl", "2a", 0, 0, 0.3518], ["Tl", "2b", 0.5, 0, 0.205], ["Tl", "2b", 0.5, 0, 0.7904], ["Tl", "4d", 0, 0.0958, 0.7417], ["Tl", "4d", 0, 0.155, 0.5003], ["Tl", "4e", 0.5, 0.0993, 0.3936], ["Tl", "4e", 0.5, 0.1533, 0.6353]], "relaxed_in": "r²SCAN", "starting_structure": "a calculated one from the Materials Project"}, "values": {"filled_shells": {"Cs 5p": {"electrons_per_atom": 5.9, "centre_eV": -10.61, "lower_mark_eV": -10.9, "upper_mark_eV": -10.4}, "Cd 4d": {"electrons_per_atom": 10.0, "centre_eV": -9.18, "lower_mark_eV": -9.6, "upper_mark_eV": -8.8}, "Tl 6s": {"electrons_per_atom": 1.6, "centre_eV": -5.94, "lower_mark_eV": -8.7, "upper_mark_eV": -3.4}, "Tl 6p": {"electrons_per_atom": 1.9, "centre_eV": -2.36, "lower_mark_eV": -8.2, "upper_mark_eV": -0.4}}, "states_at_the_fermi_level_per_eV_per_atom": 0.25, "mean_states_per_eV_per_atom_in_ranges_from_the_fermi_level": {"−1.5 to 0 eV": 0.56, "−0.3 to 0 eV": 0.23, "0 to 0.3 eV": 0.23, "0 to 1.5 eV": 0.49}, "shares_at_the_fermi_level_percent": {"Tl 6p": 79, "Tl 6s": 7, "the rest": 13}, "states_at_the_fermi_level_per_eV_per_atom_of_its_element": {"Cd 4d": 0.007, "Tl 6s": 0.03, "Tl 6p": 0.33}}, "ground_state": {"method": "r²SCAN", "program": "our DFT code", "energy_above_hull_meV_per_atom": 0, "magnetic_order": "none"}, "notes_on_the_results": {"notes": ["Within 1.5 eV of the Fermi level the density of states, per eV and atom and averaged over about 0.1 eV, is highest (0.80) at −0.70 eV. It stays above half of that from −1.53 to −0.33 eV, which reaches beyond those 1.5 eV. Within 1.5 eV of the Fermi level it is lowest (0.18) at −0.20 eV."]}, "run_times": {"this_property": ["Our DFT code, r²SCAN single point with density of states (18 atoms, 96 k-points, 432-point k-mesh for the density of states): 2.4 min on 16 vCPUs (AMD EPYC)."]}}